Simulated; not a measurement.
{"series": "Films of Ru(0001) between two crystals of Cu(111)", "what_changes": "the film's thickness", "about": "These values are gathered from the members' own records, and the series may have further members that aren't given here. A pair of members is compared in the methods that have both. The methods disagree on it if two put it in opposite orders, each by more than any stated margin, and it's otherwise too close to tell if one is within that margin. Signs are counted likewise. A percentage is null where the mean size is within the margin. Agreement between methods doesn't show that they're right.", "quantities": [{"quantity": "the specific resistance at 300 K, in fΩ m²", "methods_and_checks": ["Landauer transmission at zero bias between perfect leads, by plane-wave DFT, with every method on one structure. The value is 1/G − (1/G₁ + 1/G₂)/2, where G₁ and G₂ are the ballistic conductances of the two leads alone. This method missed its lab check. On sharp joins of 27 pairs of elemental metals, the main method differed from the resistances measured in cold, mostly sputtered multilayers by a factor of 1.8 on average, with 16 too high, and several off by over threefold. A magnet counted by a quarter of the sum of its two spins' resistances. Without the 4 pairs that mix most in those samples the mean factor was 1.6. Where two pairs' measurements differ by over 75%, it ordered them rightly 83% of the time. Through a layer of h-BN it was many orders of magnitude under the one measurement, whose transferred sheet may not have been in clean contact. We found no usable measurement for a conducting liner, a residue or a compound's join."], "members": [{"member": "1 atomic plane of Ru(0001)", "note": "13:12:13 cells of Cu:Ru:Cu, with their closest rows 16° apart and strains of up to 1.8%. The Ru is partly rebuilt, with its atoms 0.9 Å from its crystal's sites on average, and up to 1.2 Å. r²SCAN's resistance is with spin, and with moments of up to 0.2 μB at or near the film. Without spin the same structure has 0.455 fΩ m² (4% more). PBEsol and LDA lost those moments, which may be an artefact of r²SCAN, so the value without spin is the one to compare across methods. In PBEsol and LDA: some or all of the moments that the run started with faded. The largest moment between the leads is 0.2 μB in r²SCAN, 0.0 μB in PBEsol and 0.0 μB in LDA. Other forms, in r²SCAN: 0.471 (0.02 J/m² higher).", "r²SCAN": 0.436, "PBEsol": 0.447, "LDA": 0.445}, {"member": "2 atomic planes of Ru(0001)", "note": "13:12:13 cells of Cu:Ru:Cu, with their closest rows 16° apart and strains of up to 1.8%. Other forms, in r²SCAN: 0.523 (0.03 J/m² higher).", "r²SCAN": 0.474, "PBEsol": 0.491, "LAK": 0.463}, {"member": "4 atomic planes of Ru(0001)", "note": "13:12:13 cells of Cu:Ru:Cu, with their closest rows 16° apart and strains of up to 1.8%.", "r²SCAN": 1.09, "PBEsol": 1.11, "LAK": 1.06}, {"member": "7 atomic planes of Ru(0001)", "note": "13:12:13 cells of Cu:Ru:Cu, with their closest rows 16° apart and strains of up to 1.8%.", "r²SCAN": 1.84, "PBEsol": 1.86, "LAK": 1.79}], "agreement": {"margin": 0.02, "all methods": {"on_each_member's_sign": {"agree": 4, "disagree": 0}, "on_each_pair's_order": {"agree": 6, "disagree": 0}}, "PBEsol against r²SCAN": {"on_each_member's_sign": {"agree": 4, "disagree": 0}, "on_each_pair's_order": {"agree": 6, "disagree": 0}, "mean_difference": 0.017, "mean_absolute_difference_as_percent_of_the_mean_size": 1.8, "mean_absolute_difference_in_changes_between_members_as_percent_of_their_mean_size": 0.6}, "LAK against r²SCAN": {"on_each_member's_sign": {"agree": 3, "disagree": 0}, "on_each_pair's_order": {"agree": 3, "disagree": 0}, "mean_difference": -0.0303, "mean_absolute_difference_as_percent_of_the_mean_size": 2.7, "mean_absolute_difference_in_changes_between_members_as_percent_of_their_mean_size": 2.9}}}, {"quantity": "the work of adhesion (the least, where several interfaces were parted), in J/m²", "methods_and_checks": ["Plane-wave DFT, at 0 K, with the other methods as single points. Works of adhesion missed our lab check, on 12 similar pairs, nearly all with Cu. Clean cells at 0 K differed from the measurements, most of which were made hot, by 99% of their size on average (10 too high)."], "members": [{"member": "1 atomic plane of Ru(0001)", "note": "13:12:13 cells of Cu:Ru:Cu, with their closest rows 16° apart and strains of up to 1.8%. The Ru is partly rebuilt, with its atoms 0.9 Å from its crystal's sites on average, and up to 1.2 Å.", "r²SCAN": 3.62, "PBEsol": 3.88, "RPBE": 2.86}, {"member": "2 atomic planes of Ru(0001)", "note": "13:12:13 cells of Cu:Ru:Cu, with their closest rows 16° apart and strains of up to 1.8%.", "r²SCAN": 3.32, "PBEsol": 3.57, "RPBE": 2.56}, {"member": "4 atomic planes of Ru(0001)", "note": "13:12:13 cells of Cu:Ru:Cu, with their closest rows 16° apart and strains of up to 1.8%.", "r²SCAN": 3.29, "PBEsol": 3.53, "RPBE": 2.54}, {"member": "7 atomic planes of Ru(0001)", "note": "13:12:13 cells of Cu:Ru:Cu, with their closest rows 16° apart and strains of up to 1.8%.", "r²SCAN": 3.33, "PBEsol": 3.57, "RPBE": 2.58}], "agreement": {"margin": 0.05, "all methods": {"on_each_member's_sign": {"agree": 4, "disagree": 0}, "on_each_pair's_order": {"agree": 3, "disagree": 0, "too_close_to_tell": 3}}, "PBEsol against r²SCAN": {"on_each_member's_sign": {"agree": 4, "disagree": 0}, "on_each_pair's_order": {"agree": 3, "disagree": 0, "too_close_to_tell": 3}, "mean_difference": 0.247, "mean_absolute_difference_as_percent_of_the_mean_size": 7.3, "mean_absolute_difference_in_changes_between_members_as_percent_of_their_mean_size": 7.0}, "RPBE against r²SCAN": {"on_each_member's_sign": {"agree": 4, "disagree": 0}, "on_each_pair's_order": {"agree": 3, "disagree": 0, "too_close_to_tell": 3}, "mean_difference": -0.755, "mean_absolute_difference_as_percent_of_the_mean_size": 22.3, "mean_absolute_difference_in_changes_between_members_as_percent_of_their_mean_size": 4.0}}}]}